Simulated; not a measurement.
{"formula": "GaP0.891As0.109", "space_group": "F-43m", "property": "random alloy", "of": {"alloy": "GaP1-xAsx", "x": 0.109}, "method": {"name": "r²SCAN on a special quasirandom cell of 110 atoms, at 0 K and without the entropy of mixing; the gap is HSE06's without spin–orbit coupling, self-consistent on one k-point, plus what a dense mesh adds in the end members, and with degenerate band edges averaged", "program": "The DFT code, and icet 4.0 for the arrangement", "known_error": "In our tests on 14 alloys of tetrahedral semiconductors, the gap (with spin–orbit coupling, where that was calculated) was on average 0.2 eV narrower than the measured one (mostly at low temperature); outside the nitrides the bowing was on average 0.1 eV off, and usually too small; and six alloys' interaction parameters lay on average 0.03 eV from those fitted to phase diagrams, usually above."}, "notes": ["A point with no name holds a band edge of an end member, and in the alloy may lie on a valley's slope.", "The distances are means over each shared site's 4 nearest atoms.", "Our list of phases has no other structure of this formula, so none was compared.", "Coordinates of k are in the reciprocal axes of the conventional cell."], "structure": {"cell": {"a": 5.474}, "sites": [["Ga", "4a", 0, 0, 0], [{"P": 0.891, "As": 0.109}, "4c", 0.25, 0.25, 0.25]], "relaxed_in": "r²SCAN", "starting_structure": "one between the relaxed GaP and GaAs, both begun in the structure of GaP, which is a measured one from the Crystallography Open Database"}, "values": {"band_gap_eV": 2.21, "band_gap_with_spin_orbit_eV": 2.17, "gap_type": "indirect", "valence_top_at": "Γ", "conduction_bottom_at": "near k = (0.85, 0, 0)", "least_direct_gap_eV": 2.62, "gaps_to_the_conduction_edge_at_other_points_eV": {"L": 2.4, "near k = (0.35, 0.35, 0.35)": 2.61}, "bowing_at_this_x_eV": 0.24, "end_members_gaps_in_this_structure_eV": {"GaP": 2.26, "GaAs": 1.35}, "mixing_energy_meV_per_atom": 2.4, "interaction_parameter_eV_per_shared_site": 0.05, "formation_energy_eV_per_atom": -0.516, "density_g_per_cm3": 4.27, "volume_Å3_per_atom": 20.5, "volume_above_vegards_law_percent": 0.0, "mean_nearest_neighbour_distances_Å": {"Ga–P": 2.36, "Ga–As": 2.43}}, "ground_state": {"method": "r²SCAN", "program": "dft", "energy_above_hull_meV_per_atom": 2}, "notes_on_the_results": {"notes": ["The gap with spin–orbit coupling is HSE06's, less the 0.04 eV that the coupling takes from r²SCAN's gap in this cell.", "The bowing is of the gap from Γ to near k = (0.85, 0, 0), which is 2.26 eV in GaP and 2.03 in GaAs.", "The structure is the supercell's average, in GaP's symmetry, and the atoms lie up to 0.08 Å from its sites. A learned potential took the relaxation's first steps, and DFT finished it.", "The formation energy is relative to α-Ga, black As (not its usual form) and black P (measured enthalpies start from red P or else from white P, which lies higher)."]}, "run_times": {"this_property": ["r²SCAN single point, 6 runs (2 atoms): from 1 s (9×9×9 k-mesh) to 9 s (440 k-points) on 4 vCPUs, summing to 26 s.", "r²SCAN relaxation, 2 runs (2 atoms, 3 steps): 2 s (7×7×7 k-mesh) and 3 s (6×6×6 k-mesh) on 4 vCPUs.", "r²SCAN relaxation (110 atoms, 2×2×2 k-mesh, 4 steps): 18 min on 16 vCPUs (AMD EPYC).", "r²SCAN single point with band energies, 7 runs (2 atoms): from 1 s (6×6×6 k-mesh, bands at 13 k-points) to 5 s (8×8×8 k-mesh, bands at 96 k-points) on 4 vCPUs, summing to 19 s.", "r²SCAN single point with band energies (110 atoms, 1 k-point, bands at 12 k-points): 17 min on 16 vCPUs (AMD EPYC).", "The learned potential PET-MAD, relaxations of the shaken end members, with the choice of their supercell (110 atoms): 67 s on 4 vCPUs (AMD EPYC).", "HSE06 single point with band energies, 4 runs (2 atoms, bands at 4 k-points): from 13 s (6×6×6 k-mesh) to 28 s (7×7×7 k-mesh) on 16 vCPUs (AMD EPYC), summing to 85 s.", "icet and the learned potential PET-MAD, search for a special quasirandom structure, and its relaxation to start DFT from (110 atoms): 38 s on 4 vCPUs (Intel Xeon).", "r²SCAN+SOC single point with band energies, 2 runs (2 atoms, 55 k-points, bands at 4 k-points): 11 to 14 s each on 4 vCPUs (AMD EPYC).", "r²SCAN+SOC single point with band energies (110 atoms, 1 k-point, bands at 2 k-points): 2.6 h on 16 vCPUs (AMD EPYC).", "HSE06 single point with unfolded bands (110 atoms, 1 k-point, bands at 4 k-points): 39 min on 32 vCPUs (AMD EPYC).", "Together these used 73 vCPU-hours.", "Its runs, timed or not, include those on its pure end members."]}}